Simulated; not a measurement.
{"formula": "Bi4CrS7", "space_group": "C2/m", "property": "electronic permittivity and Born charges", "method": {"name": "HSE06 perturbation theory, with the ions held, on the structure from r²SCAN, in its magnetic order", "program": "dft", "known_error": "In our tests of HSE06 on 15 magnetic insulators, beside four in which it gave no value or didn't finish, the electronic permittivity was typically 6% from the measured one, and no crystal's mean error was much over 10%, except in two compounds of Eu, whose values were 20 and 51% too high."}, "notes": ["HSE06, or a U, can also open a gap in a crystal that is really a metal, and an insulator's response then doesn't apply to it.", "The indices and the reflectance, at normal incidence, hold well below the gap and above the vibrations, and the polarisability is by Clausius and Mossotti's relation. A single permittivity is a mean over directions, and the single index and the reflectance follow from the mean electronic permittivity. The principal indices are listed lowest first, and the birefringence is their spread.", "Tensors have x along a and y in the plane of a and b, and a Born tensor is that of the atom at its site's listed position, with a row for each direction of the field. An element's sites are numbered in the structure's order.", "The remaining notes are on the crystal's structure and ground state.", "r²SCAN can give a metal moments that are too large, or that the real one lacks, and can choose the wrong order."], "caution": "Some of these results are doubtful; see the notes after them.", "values": {"electronic_permittivity": 11.3, "refractive_index": 3.36, "principal_refractive_indices": [3.007, 3.348, 3.677], "birefringence": 0.67, "reflectance_below_the_gap": 0.292, "electronic_polarisability_Å3_per_formula_unit": 54.4, "electronic_permittivity_tensor": [[11.2, 0, 0.25], [0, 13.5, 0], [0.25, 0, 9.07]], "born_charges_e": [{"site": "Bi1", "mean": 5.88, "tensor": [[6.1, 0, 1.39], [0, 7.19, 0], [0.49, 0, 4.36]]}, {"site": "Bi2", "mean": 4.78, "tensor": [[3.96, 0, -0.38], [0, 6.31, 0], [0.31, 0, 4.08]]}, {"site": "Cr", "mean": 2.15, "tensor": [[2.94, 0, -0.76], [0, 2.13, 0], [-0.86, 0, 1.39]]}, {"site": "S1", "mean": -4.28, "tensor": [[-4.7, 0, 1.34], [0, -6.61, 0], [1.21, 0, -1.55]]}, {"site": "S2", "mean": -2.93, "tensor": [[-2.69, 0, -0.67], [0, -3.37, 0], [-1.08, 0, -2.73]]}, {"site": "S3", "mean": -3.77, "tensor": [[-3.63, 0, -0.29], [0, -4.6, 0], [0.33, 0, -3.07]]}, {"site": "S4", "mean": -2.9, "tensor": [[-2.86, 0, -0.33], [0, -3.29, 0], [-0.22, 0, -2.56]]}]}, "structure": {"cell": {"a": 12.795, "b": 3.982, "c": 11.932, "beta": 104.35}, "sites": [["Bi", "4i", 0.1202, 0, 0.4232], ["Bi", "4i", 0.3169, 0, 0.1583], ["Cr", "2a", 0, 0, 0], ["S", "2d", 0, 0.5, 0.5], ["S", "4i", 0.0323, 0, 0.8092], ["S", "4i", 0.2537, 0, 0.6394], ["S", "4i", 0.3548, 0, 0.9523]], "relaxed_in": "r²SCAN", "starting_structure": "a guess, made by putting other elements into another crystal's structure, and relaxing or resizing it with learned potentials"}, "ground_state": {"method": "r²SCAN", "program": "dft", "energy_above_hull_meV_per_atom": 55, "magnetic_order": "ferromagnetic", "kind_of_order_is_decided_in_this_method": false}, "notes_on_the_results": {"notes": ["Those differ slightly, which adds to the error of any difference between the runs, and can by itself fail a check.", "The field's first k-mesh was too coarse, so HSE06's response is from a finer one.", "The crystal has no gap in r²SCAN, and a separate run found one of 0.76 eV in HSE06. Spin–orbit coupling, which is left out, may narrow or close this gap. In our tests on 266 insulators with bismuth, it took 0.45 eV off the gap in the median, and up to 1.7.", "Where the gap without exact exchange is narrow or closed, as it is here, HSE06's electronic permittivity can be far off. In our test on PbS, as HSE06 relaxed it, it was 24% too low.", "The structure's stability wasn't tested in HSE06. In r²SCAN+U a vibration at Γ is imaginary, at 23i cm⁻¹.", "The remaining notes are on the crystal's structure and ground state.", "The magnetic order is undecided, since the lowest states are too close to rank with confidence.", "The ground state's bands, in r²SCAN, touch or overlap only slightly, and that functional can close a real gap."]}, "run_times": {"this_property": ["HSE06 single point (12 atoms, 36 k-points, spin-polarised): 50 s on 16 vCPUs (Intel Xeon).", "HSE06 DFPT permittivity and Born charges with their ground state (12 atoms, 36 k-points, spin-polarised): 38 min on 32 vCPUs (Intel Xeon).", "PBEsol+U single point, 4 runs (12 atoms, spin-polarised): from 9 s (25 k-points, light settings) to 14 s (36 k-points) on 4 vCPUs (Intel Xeon), summing to 47 s.", "PBEsol+U single point (12 atoms, 150 k-points, spin-polarised): 13 s on 16 vCPUs (Intel Xeon).", "PBEsol+U search for the lowest filling of the orbitals, 2 runs (12 atoms, 15 k-points, spin-polarised, light settings): 7 s each on 4 vCPUs (Intel Xeon).", "PBEsol+U single point with band energies, 4 runs (12 atoms, 150 k-points, spin-polarised): from 12 s (bands at 10 k-points) to 25 s (bands at 141 k-points) on 16 vCPUs (Intel Xeon), summing to 71 s.", "HSE06 DFPT permittivity and Born charges with their ground state (12 atoms, 135 k-points, further k-points of its own for the field's response, spin-polarised): 2.7 h on 32 vCPUs (Intel Xeon).", "Together these used 107 vCPU-hours."]}}